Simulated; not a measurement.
{"title": "The resistivity that dilute Ir adds to Al3Sc", "method": "Plane-wave PAW DFT in our DFT code, at 570 eV with a Fermi–Dirac smearing of 0.1 eV. In a small cell of 64 sites, r²SCAN relaxed each defect from one or more shaken starts with no symmetry, and the lowest end was searched for lower electronic and magnetic states in each functional but LAK, which is run without spin, and only where r²SCAN finds no moment. A moment that gains under 0.01 eV is dropped. That form, and up to two within 0.2 eV of it, were then relaxed with their symmetry held in a large cell of 216 sites at the crystal's own lattice, which chose between them. The resistivity is that of a lone defect in the infinite metal, to all orders in the large cell's self-consistent potential (on 4×4×4 k-points), and is averaged over its equivalent sites and orientations. One at.% is one defect for each 100 of the crystal's atoms. PBEsol, RPBE and LAK take the same structure, scaled to their own volume of the crystal. It's the cold, dilute limit, with no phonons, clusters or Kondo effect, and with no spin–orbit coupling unless that is named.", "our tests": "In our r²SCAN tests on about ten symmetric defects in six good metals, a denser mesh or a smearing of 0.04 eV changed the resistivity by at most 2%, and a cell of half the size by at most 4% (or 5% for one very weak scatterer). On 28 impurities' places, about twice as many fresh starts of the same kinds found nothing lower by more than about 0.01 eV, but other kinds of start often did. The functionals' spread is no bound on the error. Where H, B, C, N, O, F, P, S, Cl or Ar stands for a host atom, it was also searched from farther off that site. That found a lower form or pair at about one site in five, as their records say. Other guests had that search only in a few roomy hosts. About 600 of the searched sites also had a wider search in VASP, which led to a still lower form or pair at about 4% of them, so some of the rest probably have one too.", "lab check": "This method passed its lab check on elemental metals. The main method differed from the measured residual resistivities of 67 solutes and vacancies, in 12 elemental metals, by 30% on average, where our limit for passing is 35%. The 6 vacancies were off by a factor of 1.6 on average (5 too high), and the 12 solutes in cobalt by a factor of 1.6 on average (11 too low). The worst was a magnetic solute, too low by a factor of 4.9 in r²SCAN, but within a quarter in three other functionals. The main method differed from 6 less certain values, among them Ru's only two, by a factor of 2.3 on average. We found no measurement for Rh, Ir or a compound.", "host": {"formula": "Al3Sc", "structure": "L12", "space group": "Pm-3m (221)", "a, b and c in r²SCAN, Å": [4.087, 4.087, 4.087]}, "defects": [{"defect": "Ir bound to a vacancy on the Sc site", "the added resistivity in the dilute limit, in µΩ·cm per at.%, as a mean over directions": {"r²SCAN": 29.9, "PBEsol": 30.1, "RPBE": 29.6, "LAK": 29.8}, "the methods' range, as % of their mean": 2, "that resistivity from the small cell, in r²SCAN": {"relaxed": 29.2, "with the host's atoms left on their sites": 27.8, "relaxed, with spin–orbit coupling": 29.2}, "the relaxed defect, in r²SCAN": {"nearest atoms' distances from it, Å (and those of their sites in the perfect crystal)": ["4 Al at 2.48 (2.43)", "4 Al at 2.83 (2.98)"], "largest move of a host atom, Å": 0.15, "distance from the site's middle, Å": 0.73, "swelling of the crystal at a fixed number of sites, Å³, from the stress": -3.1, "Bader charge, e": -3.7, "host atoms' median Bader charges, e": {"Sc": 1.26, "Al": -0.42}}, "search": {"starts": 1}}, {"defect": "Ir on the Al site", "the added resistivity in the dilute limit, in µΩ·cm per at.%, as a mean over directions": {"r²SCAN": 22.6, "PBEsol": 22.3, "RPBE": 21.3, "LAK": 23.1}, "the methods' range, as % of their mean": 8, "that resistivity from the small cell, in r²SCAN": {"relaxed": 23.0, "with the host's atoms left on their sites": 25.3, "relaxed, with spin–orbit coupling": 23.2}, "the relaxed defect, in r²SCAN": {"nearest atoms' distances from it, Å (and those of their sites in the perfect crystal)": ["8 Al at 2.76 (2.89)", "4 Sc at 2.95 (2.89)"], "largest move of a host atom, Å": 0.13, "swelling of the crystal at a fixed number of sites, Å³, from the stress": -3.9, "Bader charge, e": -3.5, "host atoms' median Bader charges, e": {"Sc": 1.26, "Al": -0.42}}, "search": {"starts": 1}}], "where it sits": {"about": "Each place's energy over the lowest one's, in eV, with any host atom that it replaces returned to the crystal. Vibrations are left out, and this doesn't say how much dissolves. The energies depend on the host's chemical potentials, and are given at the two outer bounds, where one of its own point defects costs nothing. A compound that forms a second phase first can stop an eV or more short of either. A functional is left out if those defects lack it, or if in it they would form by themselves. A place that is lowest at both bounds is lowest at any composition, and otherwise these don't settle it.", "at the bound that is rich in Al": {"bound to a vacancy on the Sc site": {"r²SCAN": 0.16, "PBEsol": 0.03, "RPBE": 0.13}, "on the Al site": {"r²SCAN": 0.0, "PBEsol": 0.0, "RPBE": 0.0}}, "at the bound that is rich in Sc": {"bound to a vacancy on the Sc site": {"r²SCAN": 3.62, "PBEsol": 3.41, "RPBE": 3.1}, "on the Al site": {"r²SCAN": 0.0, "PBEsol": 0.0, "RPBE": 0.0}}, "halfway between those": {"bound to a vacancy on the Sc site": {"r²SCAN": 1.89, "PBEsol": 1.72, "RPBE": 1.61}, "on the Al site": {"r²SCAN": 0.0, "PBEsol": 0.0, "RPBE": 0.0}}}, "series": ["The resistivity of Ir in place of an atom in conductors for wiring", "The resistivity of foreign atoms on the Sc site of Al3Sc", "The resistivity of foreign atoms on the Al site of Al3Sc"], "structures, in r²SCAN": {"crystal": {"primitive vectors, Å": [[4.0871, 0.0, 0.0], [0.0, 4.0871, 0.0], [0.0, 0.0, 4.0871]], "atoms, Å": ["Sc 0 0 0", "Al 0 2.0435 2.0435", "Al 2.0435 0 2.0435", "Al 2.0435 2.0435 0"], "supercell, in primitive vectors": [[3, 0, 3], [0, 3, 3], [-3, 0, 3]]}, "Ir bound to a vacancy on the Sc site": {"place in the crystal, Å": [0.0, 0.0, 0.0], "nearest atoms, from there": ["Ir 0 0.728 0", "Al 1.936 0 1.936", "Al 1.936 0 -1.936", "Al -1.936 0 -1.936", "Al -1.936 0 1.936", "Al -1.972 -2.013 0", "Al 0 -2.013 -1.972", "Al 0 -2.013 1.972", "Al 1.972 -2.013 0", "Al 0 2.077 2.078", "Al 2.078 2.077 0", "Al 0 2.077 -2.078", "Al -2.078 2.077 0", "Sc 4.114 -0.003 0", "Sc 0 -0.003 4.114", "Sc 0 -0.003 -4.114", "Sc -4.114 -0.003 0", "Sc 0 4.119 0", "Sc 0 -4.133 0", "Al 4.059 -2.037 -2.024", "Al -4.059 -2.037 2.024", "Al -2.024 -2.037 4.059", "Al 2.024 -2.037 -4.059", "Al 2.024 -2.037 4.059", "Al 4.059 -2.037 2.024", "Al -4.059 -2.037 -2.024", "Al -2.024 -2.037 -4.059"]}, "Ir on the Al site": {"place in the crystal, Å": [0.0, 2.044, 2.044], "nearest atoms, from there": ["Ir 0 0 0", "Al -1.947 0 1.954", "Al 1.947 -1.954 0", "Al 1.947 0 -1.954", "Al 1.947 0 1.954", "Al 1.947 1.954 0", "Al -1.947 -1.954 0", "Al -1.947 0 -1.954", "Al -1.947 1.954 0", "Sc 0 -2.083 -2.083", "Sc 0 -2.083 2.083", "Sc 0 2.083 2.083", "Sc 0 2.083 -2.083", "Al 4.083 0 0", "Al -4.083 0 0", "Al 0 0 4.095", "Al 0 0 -4.095", "Al 0 4.095 0", "Al 0 -4.095 0", "Sc 4.072 -2.037 -2.037", "Sc 4.072 2.037 -2.037", "Sc 4.072 2.037 2.037", "Sc -4.072 -2.037 2.037", "Sc 4.072 -2.037 2.037", "Sc -4.072 -2.037 -2.037", "Sc -4.072 2.037 -2.037", "Sc -4.072 2.037 2.037"]}}, "run_times": ["r²SCAN relaxation of the perfect crystal in our DFT code (4 atoms): 6 s on 8 vCPUs (AMD EPYC).", "r²SCAN relaxations from several starts, without symmetry, in our DFT code, 2 runs (64 atoms): 267 to 601 s each on 16 vCPUs (AMD EPYC, Intel Xeon 6975P-C).", "r²SCAN search for lower electronic states in our DFT code, 2 runs (64 atoms): 196 to 245 s each on 16 vCPUs (AMD EPYC, Intel Xeon 6975P-C).", "PBEsol stresses of the perfect crystal, for its volume, in our DFT code (4 atoms): 9 s on 8 vCPUs (AMD EPYC).", "PBEsol search for lower electronic states in our DFT code, 2 runs (64 atoms): 84 to 127 s each on 16 vCPUs (Intel Xeon).", "RPBE stresses of the perfect crystal, for its volume, in our DFT code (4 atoms): 8 s on 8 vCPUs (AMD EPYC).", "RPBE search for lower electronic states in our DFT code, 2 runs (64 atoms): 90 to 112 s each on 16 vCPUs (AMD EPYC).", "r²SCAN relaxation in our DFT code, 2 runs (216 atoms): 177 to 275 s each on 16 vCPUs (Intel Xeon 6975P-C).", "r²SCAN residual resistivity in our DFT code, 6 runs (64 to 216 atoms): 38 to 1,149 s each on 16 vCPUs (AMD EPYC, Intel Xeon, Intel Xeon 6975P-C).", "PBEsol residual resistivity in our DFT code, in which at least one calculation stopped for want of memory: 694 s on 16 vCPUs (Intel Xeon).", "PBEsol residual resistivity in our DFT code (216 atoms): 33 s on one H100.", "RPBE residual resistivity in our DFT code, in which at least one calculation stopped for want of memory: 351 s on 16 vCPUs (Intel Xeon 6975P-C).", "RPBE residual resistivity in our DFT code (216 atoms): 24 s on one H100.", "LAK stresses of the perfect crystal, for its volume, in our DFT code (4 atoms): 9 s on 8 vCPUs (AMD EPYC).", "LAK residual resistivity in our DFT code, 2 runs (216 atoms): 742 to 769 s each on 16 vCPUs (AMD EPYC, AMD EPYC 9755).", "r²SCAN+SOC residual resistivity in our DFT code, 2 runs (64 atoms): 385 s each on 16 vCPUs (Intel Xeon, Intel Xeon 6975P-C).", "r²SCAN single point on the perfect supercell in our DFT code, 2 runs (64 to 216 atoms): 6 to 18 s each on 16 vCPUs (AMD EPYC).", "PBEsol single point on the perfect supercell in our DFT code (216 atoms): 18 s on 16 vCPUs (AMD EPYC).", "RPBE single point on the perfect supercell in our DFT code (216 atoms): 18 s on 16 vCPUs (AMD EPYC).", "r²SCAN stresses of the perfect crystal, for its volume, in our DFT code (4 atoms): 10 s on 8 vCPUs (AMD EPYC).", "PBEsol residual resistivity in our DFT code (216 atoms): 279 s on 16 vCPUs (AMD EPYC).", "RPBE residual resistivity in our DFT code (216 atoms): 493 s on 16 vCPUs (AMD EPYC 9755)."]}